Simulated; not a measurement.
{"material": "P-6m2 MoP(10-10) on R-3m Bi(0001)", "family": "joints between two conductors", "design": {"substrate": "Bi", "film": "MoP", "fit": 1}, "method": "One abrupt interface between two stoichiometric slabs in vacuum, at 0 K, with the film strained to the substrate. Indices are on the axes of each space group's standard setting. Each crystal was relaxed beforehand in r²SCAN+rVV10 in VASP. The learned potential PET-MAD ranked its faces and endings, and with D3 chose the arrangement, and but for magnetic metals and some other magnets set the film's thinning and inner displacements and each slab's far face, which DFT holds as they are. r²SCAN+rVV10 in our DFT code (PAW, 480 eV, dipole correction) relaxed up to 6 Å on each side of the interface, and the same atoms of each slab alone, for up to three pairs of endings. The values are those of the pair with the highest work of separation less the cost of its two cuts, which is the potential's less what the bare slabs gain in DFT.", "check_against_measurements": {"summary": "The works were compared with published values for 30 pairs. The 6 pairs of solid elements, whose values rest on estimated surface energies, were 0.27 J/m² off (root mean square), but the 24 of a metal on a carbide, nitride or boride, mostly measured as liquid drops and then raised by 28% (the median by which the solid metals' calculated surface energies exceed their liquids' measured surface tensions), were 1.3 J/m² too high on average, and their differences hardly beat predicting none (1.15 against 1.26 J/m²). The work functions of 41 faces, nearly all of elements, were 0.31 eV off, and 0.11 eV too low on average. Works between other compounds, and the distance, are unchecked. About a fifth of the library was added after this comparison: most of its magnets, ordered alloys and semimetals, every crystal of over 24 atoms, and those with Pr, Nd or a noble gas.", "properties": {"work of separation": {"bar": "missed, with an error in a change of 1.18 J/m², against a bar of 0.45 and 1.44 for predicting no change", "least_change_taken_as_resolved": "1.45 J/m²"}, "contact potential": {"bar": "missed, with an error in a change of 0.41 eV, against a bar of 0.30 and 0.82 for predicting no change", "least_change_taken_as_resolved": "0.45 eV"}}}, "warnings": ["Nothing tests how far the two crystals would react in time, or whether this interface could be grown. Other faces, endings or oxygen contents can give very different values."], "caution": "Some of these results are doubtful; see the notes after them.", "substrate": {"formula": "Bi", "space_group": "R-3m", "lattice_lengths_A": [4.524, 4.524, 12.052], "face": "(0001)", "cells_in_the_ending": 1, "outer_planes_before_relaxing": "Bi, Bi at 1.6 Å", "bare_work_function_eV": 4.12}, "film": {"formula": "MoP", "space_group": "P-6m2", "lattice_lengths_A": [3.229, 3.229, 3.18], "face": "(10-10)", "cells_in_the_ending": 1, "outer_planes_before_relaxing": "P, Mo at 0.9 Å, P at 2.8 Å", "on_the_relaxed_bare_face": "each element's outermost atom lies at a depth of 0.0 Å for P and 1.0 Å for Mo", "note": "The lattice lengths are the unstrained crystal's, and the bare levels the strained film's.", "bare_work_function_eV": 5.43}, "fit": "5 cells of MoP(10-10) on 3 of Bi(0001), with [1-213] along [1-210], in 53.2 Å² and 68 atoms; the film is strained by +3.9% and −0.3% in the plane and −1.2% along its normal", "values": {"work_of_separation_J_per_m2": 0.68, "shortest_distance_across_A": 2.83, "contact_potential_eV": 1.31}, "standard_errors": {}, "definitions": {"work_of_separation_J_per_m2": "The energy to part the interface into two relaxed slabs, with the film still strained.", "shortest_distance_across_A": "The shortest distance between an atom of the substrate and one of the film.", "contact_potential_eV": "The film's work function less the substrate's, on the bare faces that join."}, "search": ["the learned potential PET-MAD, with D3's dispersion, relaxed 32 placings, and has a work of separation of 0.98 J/m² for this one", "Bi ends, before relaxing and in one cell of its face, in Bi, Bi at 1.6 Å", "MoP ends, before relaxing and in one cell of its face, in P, Mo at 0.9 Å, P at 2.8 Å"], "other_endings": [], "bonding": "shortest distance across 2.83 Å (P–Bi, the film's atom first); contacts within 1.17 times their covalent radii and 0.7 Å of both atoms' shortest: P–Bi 3.8 per nm² at 2.83–2.96 Å", "structure": {"cell_A": [[4.524, 0.0, 0.0], [-2.262, 11.753, 0.0], [0.0, 0.0, 38.4]], "symbols": "Bi Bi Bi Bi Bi Bi Bi Bi Bi Bi Bi Bi Bi Bi Bi Bi Bi Bi Mo P Mo P Mo P Mo P Mo P Mo P Mo P Mo P Mo P Mo P Mo P Mo P Mo P Mo P Mo P Mo P Mo P Mo P Mo P Mo P Mo P Mo P Mo P Mo P Mo P", "substrate_atoms": 18, "positions_from_the_learned_potential_A": [[-0.01, 2.62, 7.15], [2.25, 3.92, 8.75], [2.26, 1.3, 11.3], [0.01, 2.62, 12.91], [4.45, 0.01, 15.3], [2.24, 1.31, 16.99], [2.26, 6.53, 7.15], [-0.01, 7.84, 8.75], [-0.0, 5.22, 11.3], [2.22, 6.53, 12.91], [2.22, 3.91, 15.29], [-0.03, 5.25, 16.93], [-0.01, 10.45, 7.15], [4.52, 0.01, 8.75], [2.26, 9.14, 11.3], [0.01, 10.45, 12.92], [0.12, 7.81, 15.22], [2.3, 9.14, 16.82], [-0.93, 9.32, 31.25], [-0.93, 11.67, 30.59], [2.46, 10.5, 28.69], [0.2, 1.09, 27.79], [-0.93, 9.32, 25.94], [-0.93, 11.67, 25.02], [2.46, 10.5, 23.19], [0.2, 1.1, 22.28], [1.34, 11.67, 20.5], [-0.92, 11.67, 19.48], [1.33, 2.27, 31.25], [1.33, 4.62, 30.59], [0.2, 3.44, 28.69], [0.2, 5.79, 27.79], [1.33, 2.27, 25.94], [1.33, 4.62, 25.02], [0.2, 3.45, 23.18], [0.19, 5.8, 22.27], [3.58, 4.62, 20.49], [1.33, 4.62, 19.5], [1.33, 11.67, 31.25], [3.59, 2.27, 30.59], [2.46, 1.09, 28.69], [2.46, 3.44, 27.79], [1.33, 11.67, 25.94], [3.59, 2.27, 25.02], [2.46, 1.1, 23.19], [2.46, 3.45, 22.28], [1.32, 2.28, 20.49], [3.58, 2.26, 19.47], [1.33, 6.97, 31.25], [1.33, 9.32, 30.59], [0.2, 8.15, 28.69], [0.2, 10.5, 27.79], [1.33, 6.97, 25.94], [1.33, 9.32, 25.02], [0.2, 8.15, 23.18], [0.2, 10.5, 22.28], [-0.92, 9.32, 20.49], [1.32, 9.33, 19.49], [3.6, 4.62, 31.25], [-0.93, 6.97, 30.59], [2.46, 5.79, 28.69], [2.46, 8.14, 27.79], [3.59, 4.62, 25.94], [-0.93, 6.97, 25.02], [2.46, 5.8, 23.18], [2.46, 8.14, 22.27], [1.33, 6.97, 20.49], [-0.94, 6.98, 19.44]], "relaxed_positions_A": [[-0.01, 2.62, 7.15], [2.25, 3.92, 8.75], [2.26, 1.3, 11.3], [-0.01, 2.63, 12.93], [4.43, 0.03, 15.33], [2.16, 1.34, 17.0], [2.26, 6.53, 7.15], [-0.01, 7.84, 8.75], [-0.0, 5.22, 11.3], [2.24, 6.55, 12.93], [2.22, 3.91, 15.29], [-0.04, 5.22, 16.97], [-0.01, 10.45, 7.15], [4.52, 0.01, 8.75], [2.26, 9.14, 11.3], [-0.01, 10.47, 12.93], [0.16, 7.8, 15.29], [2.39, 9.17, 16.91], [-0.92, 9.31, 31.28], [-0.92, 11.66, 30.63], [2.47, 10.49, 28.73], [0.21, 1.09, 27.82], [-0.93, 9.32, 25.97], [-0.92, 11.67, 25.06], [2.47, 10.49, 23.21], [0.21, 1.09, 22.3], [1.35, 11.67, 20.5], [-0.92, 11.65, 19.49], [1.34, 2.26, 31.28], [1.34, 4.61, 30.63], [0.21, 3.44, 28.73], [0.21, 5.79, 27.82], [1.34, 2.26, 25.97], [1.34, 4.61, 25.06], [0.21, 3.44, 23.21], [0.2, 5.79, 22.3], [3.6, 4.6, 20.5], [1.36, 4.62, 19.51], [1.34, 11.66, 31.28], [3.6, 2.26, 30.63], [2.47, 1.09, 28.73], [2.47, 3.44, 27.82], [1.34, 11.67, 25.97], [3.6, 2.26, 25.06], [2.47, 1.09, 23.21], [2.48, 3.44, 22.3], [1.35, 2.27, 20.51], [3.63, 2.25, 19.48], [1.34, 6.96, 31.28], [1.34, 9.31, 30.63], [0.21, 8.14, 28.73], [0.21, 10.49, 27.82], [1.34, 6.97, 25.97], [1.34, 9.32, 25.06], [0.2, 8.14, 23.21], [0.2, 10.49, 22.31], [-0.92, 9.31, 20.52], [1.31, 9.31, 19.52], [3.6, 4.61, 31.28], [-0.92, 6.96, 30.63], [2.47, 5.79, 28.73], [2.47, 8.14, 27.82], [3.6, 4.62, 25.97], [-0.92, 6.96, 25.06], [2.47, 5.79, 23.21], [2.46, 8.13, 22.31], [1.32, 6.97, 20.49], [-0.94, 6.96, 19.46]], "largest_force_eV_per_A": 0.021}, "notes_on_the_results": {"warnings": ["Bi has few states at its Fermi level, which its faces, strain or doping can therefore move, and it's calculated without spin–orbit coupling."]}, "run_times": ["structure search with the learned potential PET-MAD and D3 (68 atoms): 88 s on 16 vCPUs (Intel Xeon).", "r²SCAN+rVV10 relaxation of a slab in our DFT code, 3 runs (18 to 68 atoms): 29 to 152 s each on 16 vCPUs (AMD EPYC, Intel Xeon).", "r²SCAN+rVV10 single point of a slab in our DFT code (68 atoms): 222 s on 60 vCPUs (AMD EPYC).", "r²SCAN+rVV10 single point of a slab in our DFT code, 2 runs (18 to 50 atoms): 146 to 161 s each on 16 vCPUs (Intel Xeon)."]}